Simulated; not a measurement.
{"formula": "LiTlMnBr6", "space_group": "P312", "property": "refractive index and optical absorption", "method": {"name": "r²SCAN+U+rVV10 by independent particles, moved to HSE06's gap, without excitons, local fields, phonons or spin–orbit coupling", "program": "dft", "known_error": "We have no test on magnets, and in our tests on 54 other crystals with direct gaps over 1.2 eV, it missed the refractive index measured below the gap by 3% on average."}, "notes": ["In a magnet one shift for all transitions is crude, and those within an ion's own shell, which colour many such crystals, are missing. If p, d or f levels of Tl form a band edge, spin–orbit coupling mixes them, which can brighten a weak or forbidden transition, though not one that parity forbids, and can shrink the spread between polarisations.", "HSE06 can hold up moments and open a false gap in a compound that is really a metal, as many with one d electron or a mixed valence are.", "The onsets share the error of HSE06's gap. In our tests on 44 magnetic insulators of 3d metals, HSE06 missed the measured gap, mostly an edge of absorption, by 0.7 eV on average, and was usually too wide.", "The remaining notes are on the crystal's structure and ground state.", "In our tests on five chlorides and bromides, the gap in r²SCAN with a U was up to 1.5 eV too narrow.", "r²SCAN+U+rVV10 can choose the wrong magnetic order, or give one to a crystal that really has none."], "caution": "Some of these results are doubtful; see the notes after them.", "structure": {"cell": {"a": 6.722, "c": 6.132}, "sites": [["Li", "1a", 0, 0, 0], ["Tl", "1d", "1/3", "2/3", 0.5], ["Mn", "1e", "2/3", "1/3", 0], ["Br", "6l", 0.3337, 0.0127, 0.7517]], "relaxed_in": "r²SCAN+U+rVV10 (U = 1.7 eV on Mn)", "starting_structure": "a calculated one from the Alexandria database"}, "values": {"refractive_index_at_long_wavelengths": 2.4, "electronic_permittivity": 5.76, "refractive_index_at_589_nm": 2.43, "refractive_index_at_589_nm_by_polarisation": {"across c": 2.53, "along c": 2.23}, "birefringence_at_long_wavelengths": 0.024, "birefringence_at_589_nm": 0.363, "abbe_number": null, "onset_of_direct_absorption_at_1_per_μm_eV": 1.32, "onset_above_band_gap_eV": 0.26, "onset_of_direct_absorption_at_10_per_μm_eV": 1.81, "direct_absorption_at_589_nm_per_μm": 14, "efficiency_of_an_ideal_solar_cell_0.5_μm_thick_by_direct_absorption_percent": 24.3}, "ground_state": {"method": "r²SCAN+U+rVV10", "program": "dft", "energy_above_hull_meV_per_atom": 51, "magnetic_order": "antiferromagnetic"}, "notes_on_the_results": {"notes": ["Every transition is moved up by 0.55 eV, which makes the least direct gap 1.29 eV, as in HSE06. The band gap in HSE06 is 1.05 eV, and without phonons nothing is absorbed between the two.", "The transition across r²SCAN+U+rVV10's least direct gap is weak: its Kane energy 2|p|²/m is 0.26 eV, as a mean over polarisations (0.24 across c and 0.29 along c). The first transition at that point whose mean Kane energy is 1 eV or more lies 2.61 eV higher.", "Some polarisation reaches 1 per μm at 1.29 eV, and at 1.43 eV all of them do, a spread of 0.14 eV. By axis, it is first reached at 1.35 eV across c and 1.30 eV along c.", "Up to 8 eV, the mean ε₂, smoothed by 0.1 eV, has peaks of 3.7 at 2.0 eV, 3.6 at 2.8 eV and 2.9 at 4.0 eV.", "Light of 589 nm lies above the direct gap, so the index there is the real part of a complex one, which we haven't tested and which can change fast with the wavelength. The mean index doesn't rise from 656 nm to 486, where it is 2.74 and 2.42, so it has no Abbe number.", "Sunlight (AM1.5G) offers 45.6 mA/cm² above the band gap of 1.05 eV, of which a film 500 nm thick on a mirror, with no reflection at its front, absorbs 35.0 by direct transitions. With only the radiative loss of a perfect absorber with that gap, a film's efficiency would be 24.3%.", "The order of its spins splits polarisations that the given structure makes alike, so the spread of the onsets is unsure, and the birefringence may owe something to that order."]}, "run_times": {"this_property": ["HSE06 single point with band energies (18 atoms, 18 k-points, bands at 7 k-points, spin-polarised): 81 s on 16 vCPUs (AMD EPYC).", "r²SCAN+U+rVV10 single point with independent-particle optics (18 atoms, 96 k-points, 170 bands, k·p interpolation between the k-points, spin-polarised): 73 s on 16 vCPUs (AMD EPYC).", "r²SCAN+U+rVV10 single point with independent-particle optics (18 atoms, 96 k-points, 1 k-point for the optics, 38 empty bands, spin-polarised): 80 s on 16 vCPUs (Intel Xeon).", "Together these used 62 vCPU-minutes."]}}